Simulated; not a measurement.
{"formula": "Y2Ni3Ga6", "space_group": "P-62m", "property": "Bader charges", "method": {"name": "r²SCAN, with Bader's analysis of the density", "program": "our DFT code", "known_error": "In our tests on over 100 crystals, our DFT code's and VASP's mean charges of an element differed by 0.01 e in the median, and by about 0.3 e at most, in perchlorates, where our DFT code's match a calculation with all the electrons."}, "notes": ["A Bader charge is not an oxidation state: in a salt it's usually smaller, and in an alloy it also counts how the atoms share the space.", "Our own script averages the atoms' charges, and gives any maximum of the density on a bond between two like atoms of a non-metal or metalloid to those atoms.", "Electrons between the atoms, as in an electride, count as an atom's unless the density has a maximum there."], "structure": {"cell": {"a": 7.359, "c": 3.98}, "sites": [["Y", "2c", "1/3", "2/3", 0], ["Ni", "3g", 0.3673, 0, 0.5], ["Ga", "3f", 0.2012, 0, 0], ["Ga", "3g", 0.6909, 0, 0.5]], "relaxed_in": "r²SCAN", "starting_structure": "a calculated one from the Alexandria database"}, "values": {"mean_charges_e": {"Y": 1.74, "Ni": -0.86, "Ga": -0.15}, "mean_basin_volumes_Å3": {"Y": 15.6, "Ni": 17.1, "Ga": 17.4}}, "ground_state": {"method": "r²SCAN", "program": "our DFT code", "energy_above_hull_meV_per_atom": 88, "magnetic_order": "none"}, "run_times": {"this_property": ["Our DFT code, r²SCAN single point with Bader charges (11 atoms, 637 k-points): 37 s on 4 vCPUs (AMD EPYC)."]}}